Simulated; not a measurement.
{"formula": "Tl2InBr3", "space_group": "R-3c", "property": "Bader charges", "method": {"name": "r²SCAN+rVV10, with Bader's analysis of the density", "program": "our DFT code", "known_error": "In our tests on over 100 crystals, our DFT code's and VASP's mean charges of an element differed by 0.01 e in the median, and by about 0.3 e at most, in perchlorates, where our DFT code's match a calculation with all the electrons."}, "notes": ["A Bader charge is not an oxidation state: in a salt it's usually smaller, and in an alloy it also counts how the atoms share the space.", "Our own script averages the atoms' charges, and gives any maximum of the density on a bond between two like atoms of a non-metal or metalloid to those atoms.", "The values leave out spin–orbit coupling.", "The remaining notes are on the crystal's structure and ground state.", "Without spin–orbit coupling, the gap in r²SCAN+rVV10 of a halide of Tl or Pb is typically about 10% too narrow.", "With spin–orbit coupling a gap in r²SCAN+rVV10 is usually too narrow, so it needn't be nearer the real one than the gap without."], "structure": {"cell": {"a": 7.712, "c": 24.691}, "sites": [["Tl", "12c", 0, 0, 0.1675], ["In", "6b", 0, 0, 0], ["Br", "18e", 0.3383, 0, 0.25]], "relaxed_in": "r²SCAN+rVV10", "starting_structure": "a calculated one from the Alexandria database"}, "values": {"mean_charges_e": {"Tl": 0.66, "In": 0.72, "Br": -0.68}, "mean_basin_volumes_Å3": {"Tl": 32.2, "In": 31.1, "Br": 38.8}}, "ground_state": {"method": "r²SCAN+rVV10", "program": "our DFT code", "energy_above_hull_meV_per_atom": 56, "magnetic_order": "none"}, "run_times": {"this_property": ["Our DFT code, r²SCAN+rVV10 single point with Bader charges (12 atoms, 108 k-points): 23 s on 4 vCPUs (Intel Xeon)."]}}